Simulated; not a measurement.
{"formula": "Ti2GeC", "space_group": "P6_3/mmc", "property": "relaxed structure and ground state", "method": {"name": "optB86b-vdW", "program": "VASP 6.6.1", "in_general": "The crystal is relaxed with density functional theory in VASP, a plane-wave PAW code, using optB86b-vdW, a nonlocal van der Waals functional, with spin. DFT starts from a learned potential's guess (PET-MAD or PET-OMat) where that lies near the starting structure, and from the starting structure too where the guess goes far. A few collinear magnetic orders are tried wherever a moment survives, and the relaxation keeps the starting symmetry unless such an order lowers it. All this is at 0 K, for perfectly ordered crystals, without zero-point energy, spin–orbit coupling or a Hubbard U. VASP gives the energies, forces and stresses, and our own optimiser moves the atoms and the cell, with the stress corrected for the finite cutoff."}, "values": {"volume_Å3_per_atom": 13.21, "density_g_per_cm3": 5.67, "formation_energy_eV_per_atom": -0.888, "band_gap_eV": 0.0, "magnetic_order": "none"}, "structure": {"cell": {"a": 3.075, "c": 12.902}, "sites": [["Ti", "4f", "1/3", "2/3", 0.5895], ["Ge", "2c", "1/3", "2/3", 0.25], ["C", "2a", 0, 0, 0]], "relaxed_in": "optB86b-vdW", "starting_structure": "a calculated one from the Materials Project", "before_relaxation": {"space_group": "P6_3/mmc", "cell": {"a": 3.087, "c": 12.916}, "sites": [["Ti", "4f", "1/3", "2/3", 0.5893], ["Ge", "2c", "1/3", "2/3", 0.25], ["C", "2a", 0, 0, 0]]}}, "notes_on_the_results": {"notes": ["Relaxed Ti₂GeC: space group P6_3/mmc, 8 atoms in the primitive cell, 13.21 Å³ per atom, 5.67 g/cm³", "Neighbours: Ti has 3 C at 2.12 Å, 3 Ge at 2.73 Å and 9 Ti (3 at 2.91 and 6 at 3.08 Å). Ge has 6 Ti at 2.73 Å and 6 Ge at 3.08 Å [anticuboctahedron]. C has 6 Ti at 2.12 Å [CTi₆ octahedron, angles 87 to 93°].", "Formation energy: −0.888 eV per atom, from ω-Ti (space group P6/mmm; optB86b-vdW puts this form 11 meV per atom lower than hcp Ti), Ge (space group Fd-3m) and graphite (space group P6_3/mmc).", "Magnetism: no moments. No lower state came from starting with parallel spins.", "Band gap (optB86b-vdW): none, so it is a metal. The density of states at the Fermi level, averaged over about 0.1 eV, is 0.45 per eV per atom."]}, "run_times": {"this_calculation": ["VASP, optB86b-vdW single point, 4 runs (8 atoms): from 48 s (300 k-points, light settings) to 76 s (507 k-points) on 16 vCPUs (AMD EPYC), summing to 4.0 min.", "The learned potential PET-OMat, finite-difference Hessian to precondition DFT's relaxation, 2 runs (8 atoms): 7 to 12 s each on 4 vCPUs (AMD EPYC).", "VASP, optB86b-vdW relaxation, 2 runs (8 atoms): 2.9 min (300 k-points, 4 steps) and 3.0 min (507 k-points, 3 steps) on 16 vCPUs (AMD EPYC).", "VASP, optB86b-vdW single point with band energies (8 atoms, 507 k-points, bands at 114 k-points): 2.9 min on 16 vCPUs (AMD EPYC).", "Together these used 3.4 vCPU-hours."]}}